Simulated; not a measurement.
{"formula": "RuIn3", "space_group": "P4_2/mnm", "property": "self-trapping of a carrier as a small polaron", "of": {"carrier": "electron"}, "method": {"name": "r²SCAN supercell at one k-point, searched from several distortions in PBEsol, with the carrier's self-interaction avoided by taking its energy from an orbital of the distorted, neutral cell and its forces from a run with a twentieth of it", "program": "VASP 6.6.1, with our DFT code for the permittivities", "known_error": "In 34 cases in oxides and halides, of which only three were free holes, it agreed with measurement on whether a carrier traps itself."}, "notes": ["A starting distortion around a single atom was calculated for Ru, and for no other element.", "The remaining notes are on the crystal's structure and ground state.", "In an intermetallic compound, boride, carbide or silicide of a transition metal, the gap in r²SCAN can be too wide as well as too narrow."], "values": {"trapping_energy_eV": 0.0}, "structure": {"cell": {"a": 7.023, "c": 7.298}, "sites": [["Ru", "4f", 0.1561, 0.1561, 0], ["In", "4c", 0, 0.5, 0], ["In", "8j", 0.3449, 0.3449, 0.2636]], "relaxed_in": "r²SCAN", "starting_structure": "a calculated one from the Materials Project"}, "ground_state": {"method": "r²SCAN", "program": "our DFT code", "energy_above_hull_meV_per_atom": 0, "magnetic_order": "none"}, "notes_on_the_results": {"notes": ["The supercell has 48 atoms, and its images lie 9.9 Å apart. In that cell, at one mean-value k-point, away from Γ, VASP relaxed two starting distortions with PBEsol, in which none bound the electron, and then the likeliest of them with r²SCAN. In r²SCAN, at that k-point, the undistorted cell's lowest empty orbital is 71% on Ru and 29% on In, counting only what lies within spheres about the atoms, which would miss much of it if it is s-like.", "No self-trapped electron was found. From the likeliest starting structure it spread too far to count as localised in both functionals, even when the forces that it exerts on the atoms were artificially increased. So the trapping energy is given as 0. A large polaron, wider than the cell, isn't ruled out."]}, "run_times": {"this_property": ["Our DFT code, r²SCAN single point (16 atoms, 36 k-points): 10 s on 4 vCPUs (AMD EPYC).", "Our DFT code, r²SCAN DFPT Γ-point phonons, permittivity and Born charges with their ground state (16 atoms, 108 k-points, 108-point k-mesh for the density and further k-points of its own for the field's response): 2.0 min on 16 vCPUs (AMD EPYC)."]}}